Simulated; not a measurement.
{"formula": "KAgBe2F6", "space_group": "C2/c", "property": "band gap", "method": {"name": "HSE06, without phonons or spin–orbit coupling, but for the values that name the coupling", "program": "dft"}, "notes": ["Coordinates of k are in the reciprocal axes of the conventional cell."], "values": {"band_gap_eV": 5.12, "gap_type": "indirect", "valence_top_at": "zone-boundary point k = (0, 1, 0)", "conduction_bottom_at": "Γ", "least_direct_gap_eV": 5.31, "least_direct_gap_at": "Γ", "band_gap_with_spin_orbit_eV": 5.05}, "structure": {"cell": {"a": 10.161, "b": 10.258, "c": 4.935, "beta": 91.88}, "sites": [["K", "4e", 0, 0.1842, 0.25], ["Ag", "4e", 0, 0.5954, 0.25], ["Be", "8f", 0.2145, 0.086, 0.7581], ["F", "8f", 0.1368, 0.4042, 0.2334], ["F", "8f", 0.141, 0.2136, 0.745], ["F", "8f", 0.1649, 0.0033, 0.0093]], "relaxed_in": "r²SCAN", "starting_structure": "a calculated one from the Alexandria database"}, "ground_state": {"method": "r²SCAN", "program": "dft", "energy_above_hull_meV_per_atom": 7, "band_gap_eV": 3.55, "magnetic_order": "none"}, "notes_on_the_results": {"notes": ["The gap with spin–orbit coupling is HSE06's, less the 0.07 eV that the coupling takes from the gap in r²SCAN on this structure."], "on_the_method": {"known_error": "In our tests on ten ionic halides to which it gave 4 to 6 eV, HSE06 was 1.1 to 2.6 eV narrower than the measured band gap."}}, "run_times": {"this_property": ["HSE06 single point with band energies (20 atoms, 24 k-points, bands at 3 k-points): 17 s on 16 vCPUs (Intel Xeon).", "r²SCAN+SOC single point with band energies (20 atoms, 40 k-points, with a search for the band edges over many further k-points): 12 s on 16 vCPUs (AMD EPYC).", "Together these used 7.7 vCPU-minutes.", "Of these, the runs added for a study of the band edges with spin–orbit coupling (methods run: r²SCAN+SOC) used 3.2 vCPU-minutes.", "A calculation may also rest on runs that weren't added for it."]}}